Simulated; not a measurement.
{"material": "amorphous Y₀.₈Ga₀.₂O₁.₅ on 4H-SiC", "family": "amorphous insulators on GaN and silicon carbide", "design": {"channel": "4H-SiC", "host": "Y", "guest": "Ga", "share": 0.2, "nitrogen": 0}, "what": "one periodic stack of amorphous Y₀.₈Ga₀.₂O₁.₅ and 4H-SiC(0001), with two interfaces", "formula": "Ga8Y32C120H24O72Si120", "method": "Quenched from the melt with the learned potential PET-MAD, and partly relaxed in r²SCAN with the channel's inner planes held. The barriers use this stack's line-up, HSE06 edges for the channel, and dielectric-dependent PBE0 edges for the vibrating glass. The channel is two mirrored halves, whose backs are capped with hydrogen and face each other across a gap.", "check_against_measurements": {"summary": "Barriers for holes were compared with 18 photoemission values from three groups, mostly of simple oxides on GaN. A change of insulator within one group's values was 0.63 eV off, against 1.03 eV for predicting no change, but among the metal oxides alone it was hardly better than predicting no change. Barriers for electrons failed the same check (1.6 eV off, no better than no change), and oxynitrides, the interface's own dipole and the other properties are unchecked.", "properties": {"barrier for holes": {"bar": "missed, with an error in a change of 0.63 eV, where 0.5 was allowed and predicting no change gives 1.03", "least_change_taken_as_resolved": "0.65 eV"}}, "failed": {"barrier for electrons": "an error in a change of 1.63 eV, against a bar of 0.50 and 1.60 for predicting no change"}}, "known_limit": "Against 12 measured cases on GaN and SiC, ten of this method's conduction edges were within about 0.8 eV, as often high as low. MgO's was about 3 eV too low, and that of an oxide of Al and Ti 1.5 eV too high. So a change in the barrier for electrons between insulators was no better than predicting none.", "caveats": ["By our own rule, a cell is partly crystallised if its cations' strongest Bragg peak is over half a perfect crystal's. Glassy ones have 0.15 to 0.4 of it, and some lie between.", "The hybrid's gaps of these glasses can miss those of real films by about 2 eV either way. Silica's is 9.9 eV against a measured 8.9 (Afanas'ev and Stesmans, 2000), and MgO's barriers on GaN are 2.3 eV for holes and 0.1 for electrons, against a measured 1.2 and 2.8 (Supardan and colleagues, 2019)."], "quench_ps": 13.8, "partly_crystallised": false, "strongest_bragg_peak_of_the_cations": 0.427, "barriers_ev": {"electrons": -0.221, "holes": 2.619}, "r2scan_gap_at_one_k_point_ev": 2.211, "largest_force_left_ev_angstrom": 0.127, "structure_from_learned_potential": {"lattice_angstrom": [[9.228, 5.328, 0.0], [-9.228, 5.328, 0.0], [0.0, 0.0, 45.408]], "sites_fractional": [["Si", 0.9983, 0.4984, 0.6051], ["Si", 0.1685, 0.8355, 0.6029], ["Si", 0.9985, 0.0017, 0.6036], ["Si", 0.1624, 0.332, 0.6023], ["Si", 0.3322, 0.6688, 0.6052], ["Si", 0.3316, 0.1706, 0.6039], ["Si", 0.4988, 0.5007, 0.603], ["Si", 0.6663, 0.8341, 0.6046], ["Si", 0.4999, 0.0013, 0.6035], ["Si", 0.6638, 0.3327, 0.6045], ["Si", 0.8346, 0.6688, 0.6034], ["Si", 0.8278, 0.1649, 0.6029], ["C", 0.1655, 0.6664, 0.5905], ["C", 0.3336, 0.0029, 0.5901], ["C", 0.1647, 0.1664, 0.5893], ["C", 0.3316, 0.5019, 0.5903], ["C", 0.4987, 0.8334, 0.5903], ["C", 0.4995, 0.3344, 0.5898], ["C", 0.6674, 0.6678, 0.5901], ["C", 0.8321, 0.0002, 0.5899], ["C", 0.664, 0.168, 0.5895], ["C", 0.8318, 0.5, 0.5909], ["C", 0.0004, 0.8349, 0.5899], ["C", 0.9958, 0.3326, 0.5896], ["Si", 0.1666, 0.6664, 0.5485], ["Si", 0.3334, 0.0006, 0.5483], ["Si", 0.1662, 0.1663, 0.5479], ["Si", 0.3331, 0.5008, 0.5483], ["Si", 0.4995, 0.8331, 0.5485], ["Si", 0.5, 0.3333, 0.5482], ["Si", 0.6669, 0.667, 0.5483], ["Si", 0.8331, 0.0, 0.5482], ["Si", 0.6661, 0.167, 0.548], ["Si", 0.8329, 0.4998, 0.5486], ["Si", 0.9999, 0.8336, 0.548], ["Si", 0.999, 0.3333, 0.5481], ["C", 0.1667, 0.5, 0.5343], ["C", 0.3333, 0.8333, 0.5343], ["C", 0.1667, 1.0, 0.5343], ["C", 0.3333, 0.3333, 0.5343], ["C", 0.5, 0.6667, 0.5343], ["C", 0.5, 0.1667, 0.5343], ["C", 0.6667, 0.5, 0.5343], ["C", 0.8333, 0.8333, 0.5343], ["C", 0.6667, 1.0, 0.5343], ["C", 0.8333, 0.3333, 0.5343], ["C", 0.0, 0.6667, 0.5343], ["C", 0.0, 0.1667, 0.5343], ["Si", 0.1667, 0.5, 0.4926], ["Si", 0.3333, 0.8333, 0.4926], ["Si", 0.1667, 1.0, 0.4926], ["Si", 0.3333, 0.3333, 0.4926], ["Si", 0.5, 0.6667, 0.4926], ["Si", 0.5, 0.1667, 0.4926], ["Si", 0.6667, 0.5, 0.4926], ["Si", 0.8333, 0.8333, 0.4926], ["Si", 0.6667, 1.0, 0.4926], ["Si", 0.8333, 0.3333, 0.4926], ["Si", 0.0, 0.6667, 0.4926], ["Si", 0.0, 0.1667, 0.4926], ["C", 0.1667, 0.6667, 0.4787], ["C", 0.3333, 0.0, 0.4787], ["C", 0.1667, 0.1667, 0.4787], ["C", 0.3333, 0.5, 0.4787], ["C", 0.5, 0.8333, 0.4787], ["C", 0.5, 0.3333, 0.4787], ["C", 0.6667, 0.6667, 0.4787], ["C", 0.8333, 0.0, 0.4787], ["C", 0.6667, 0.1667, 0.4787], ["C", 0.8333, 0.5, 0.4787], ["C", 0.0, 0.8333, 0.4787], ["C", 0.0, 0.3333, 0.4787], ["Si", 0.1667, 0.6667, 0.4371], ["Si", 0.3333, 0.0, 0.4371], ["Si", 0.1667, 0.1667, 0.4371], ["Si", 0.3333, 0.5, 0.4371], ["Si", 0.5, 0.8333, 0.4371], ["Si", 0.5, 0.3333, 0.4371], ["Si", 0.6667, 0.6667, 0.4371], ["Si", 0.8333, 0.0, 0.4371], ["Si", 0.6667, 0.1667, 0.4371], ["Si", 0.8333, 0.5, 0.4371], ["Si", 0.0, 0.8333, 0.4371], ["Si", 0.0, 0.3333, 0.4371], ["C", 1.0, 0.5, 0.4234], ["C", 0.1667, 0.8333, 0.4234], ["C", 0.0, 0.0, 0.4234], ["C", 0.1667, 0.3333, 0.4234], ["C", 0.3333, 0.6667, 0.4234], ["C", 0.3333, 0.1667, 0.4234], ["C", 0.5, 0.5, 0.4234], ["C", 0.6667, 0.8333, 0.4234], ["C", 0.5, 1.0, 0.4234], ["C", 0.6667, 0.3333, 0.4234], ["C", 0.8333, 0.6667, 0.4234], ["C", 0.8333, 0.1667, 0.4234], ["Si", 1.0, 0.5, 0.3817], ["Si", 0.1667, 0.8333, 0.3817], ["Si", 0.0, 0.0, 0.3817], ["Si", 0.1667, 0.3333, 0.3817], ["Si", 0.3333, 0.6667, 0.3817], ["Si", 0.3333, 0.1667, 0.3817], ["Si", 0.5, 0.5, 0.3817], ["Si", 0.6667, 0.8333, 0.3817], ["Si", 0.5, 1.0, 0.3817], ["Si", 0.6667, 0.3333, 0.3817], ["Si", 0.8333, 0.6667, 0.3817], ["Si", 0.8333, 0.1667, 0.3817], ["C", 0.1667, 0.6667, 0.3678], ["C", 0.3333, 0.0, 0.3678], ["C", 0.1667, 0.1667, 0.3678], ["C", 0.3333, 0.5, 0.3678], ["C", 0.5, 0.8333, 0.3678], ["C", 0.5, 0.3333, 0.3678], ["C", 0.6667, 0.6667, 0.3678], ["C", 0.8333, 0.0, 0.3678], ["C", 0.6667, 0.1667, 0.3678], ["C", 0.8333, 0.5, 0.3678], ["C", 0.0, 0.8333, 0.3678], ["C", 0.0, 0.3333, 0.3678], ["H", 0.1667, 0.6667, 0.3443], ["H", 0.3333, 0.0, 0.3443], ["H", 0.1667, 0.1667, 0.3443], ["H", 0.3333, 0.5, 0.3443], ["H", 0.5, 0.8333, 0.3443], ["H", 0.5, 0.3333, 0.3443], ["H", 0.6667, 0.6667, 0.3443], ["H", 0.8333, 0.0, 0.3443], ["H", 0.6667, 0.1667, 0.3443], ["H", 0.8333, 0.5, 0.3443], ["H", 0.0, 0.8333, 0.3443], ["H", 0.0, 0.3333, 0.3443], ["Si", 0.0021, 0.5034, 0.9995], ["Si", 0.1701, 0.8372, 0.0001], ["Si", 0.003, 0.0065, 0.0003], ["Si", 0.1704, 0.3419, 0.9997], ["Si", 0.3395, 0.6734, 0.9996], ["Si", 0.3333, 0.1694, 0.9988], ["Si", 0.5047, 0.5036, 0.9972], ["Si", 0.6733, 0.8402, 1.0], ["Si", 0.5055, 0.005, 0.0011], ["Si", 0.6686, 0.3359, 0.9992], ["Si", 0.8382, 0.6739, 0.9989], ["Si", 0.8402, 0.1719, 0.9995], ["C", 0.1699, 0.6697, 0.0132], ["C", 0.336, 0.0037, 0.0136], ["C", 0.1694, 0.1729, 0.0135], ["C", 0.3397, 0.506, 0.0128], ["C", 0.5042, 0.8375, 0.0141], ["C", 0.502, 0.3365, 0.0125], ["C", 0.6695, 0.6694, 0.0128], ["C", 0.8375, 0.0055, 0.0143], ["C", 0.6723, 0.1721, 0.0136], ["C", 0.8351, 0.5041, 0.0128], ["C", 0.0038, 0.8384, 0.0136], ["C", 0.0031, 0.3387, 0.014], ["Si", 0.1672, 0.667, 0.0552], ["Si", 0.3335, 0.0007, 0.0553], ["Si", 0.1672, 0.1678, 0.0551], ["Si", 0.3349, 0.5011, 0.0549], ["Si", 0.5005, 0.8337, 0.0555], ["Si", 0.5003, 0.3342, 0.0547], ["Si", 0.6668, 0.6665, 0.0548], ["Si", 0.834, 0.001, 0.0555], ["Si", 0.6679, 0.1679, 0.0553], ["Si", 0.8333, 0.5006, 0.0549], ["Si", 0.0004, 0.8341, 0.0553], ["Si", 0.0004, 0.3341, 0.0554], ["C", 0.1667, 0.5, 0.0692], ["C", 0.3333, 0.8333, 0.0692], ["C", 0.1667, 1.0, 0.0692], ["C", 0.3333, 0.3333, 0.0692], ["C", 0.5, 0.6667, 0.0692], ["C", 0.5, 0.1667, 0.0692], ["C", 0.6667, 0.5, 0.0692], ["C", 0.8333, 0.8333, 0.0692], ["C", 0.6667, 1.0, 0.0692], ["C", 0.8333, 0.3333, 0.0692], ["C", 0.0, 0.6667, 0.0692], ["C", 0.0, 0.1667, 0.0692], ["Si", 0.1667, 0.5, 0.1109], ["Si", 0.3333, 0.8333, 0.1109], ["Si", 0.1667, 1.0, 0.1109], ["Si", 0.3333, 0.3333, 0.1109], ["Si", 0.5, 0.6667, 0.1109], ["Si", 0.5, 0.1667, 0.1109], ["Si", 0.6667, 0.5, 0.1109], ["Si", 0.8333, 0.8333, 0.1109], ["Si", 0.6667, 1.0, 0.1109], ["Si", 0.8333, 0.3333, 0.1109], ["Si", 0.0, 0.6667, 0.1109], ["Si", 0.0, 0.1667, 0.1109], ["C", 0.1667, 0.6667, 0.1248], ["C", 0.3333, 0.0, 0.1248], ["C", 0.1667, 0.1667, 0.1248], ["C", 0.3333, 0.5, 0.1248], ["C", 0.5, 0.8333, 0.1248], ["C", 0.5, 0.3333, 0.1248], ["C", 0.6667, 0.6667, 0.1248], ["C", 0.8333, 0.0, 0.1248], ["C", 0.6667, 0.1667, 0.1248], ["C", 0.8333, 0.5, 0.1248], ["C", 0.0, 0.8333, 0.1248], ["C", 0.0, 0.3333, 0.1248], ["Si", 0.1667, 0.6667, 0.1664], ["Si", 0.3333, 0.0, 0.1664], ["Si", 0.1667, 0.1667, 0.1664], ["Si", 0.3333, 0.5, 0.1664], ["Si", 0.5, 0.8333, 0.1664], ["Si", 0.5, 0.3333, 0.1664], ["Si", 0.6667, 0.6667, 0.1664], ["Si", 0.8333, 0.0, 0.1664], ["Si", 0.6667, 0.1667, 0.1664], ["Si", 0.8333, 0.5, 0.1664], ["Si", 0.0, 0.8333, 0.1664], ["Si", 0.0, 0.3333, 0.1664], ["C", 1.0, 0.5, 0.1801], ["C", 0.1667, 0.8333, 0.1801], ["C", 0.0, 0.0, 0.1801], ["C", 0.1667, 0.3333, 0.1801], ["C", 0.3333, 0.6667, 0.1801], ["C", 0.3333, 0.1667, 0.1801], ["C", 0.5, 0.5, 0.1801], ["C", 0.6667, 0.8333, 0.1801], ["C", 0.5, 1.0, 0.1801], ["C", 0.6667, 0.3333, 0.1801], ["C", 0.8333, 0.6667, 0.1801], ["C", 0.8333, 0.1667, 0.1801], ["Si", 1.0, 0.5, 0.2218], ["Si", 0.1667, 0.8333, 0.2218], ["Si", 0.0, 0.0, 0.2218], ["Si", 0.1667, 0.3333, 0.2218], ["Si", 0.3333, 0.6667, 0.2218], ["Si", 0.3333, 0.1667, 0.2218], ["Si", 0.5, 0.5, 0.2218], ["Si", 0.6667, 0.8333, 0.2218], ["Si", 0.5, 1.0, 0.2218], ["Si", 0.6667, 0.3333, 0.2218], ["Si", 0.8333, 0.6667, 0.2218], ["Si", 0.8333, 0.1667, 0.2218], ["C", 0.1667, 0.6667, 0.2357], ["C", 0.3333, 0.0, 0.2357], ["C", 0.1667, 0.1667, 0.2357], ["C", 0.3333, 0.5, 0.2357], ["C", 0.5, 0.8333, 0.2357], ["C", 0.5, 0.3333, 0.2357], ["C", 0.6667, 0.6667, 0.2357], ["C", 0.8333, 0.0, 0.2357], ["C", 0.6667, 0.1667, 0.2357], ["C", 0.8333, 0.5, 0.2357], ["C", 0.0, 0.8333, 0.2357], ["C", 0.0, 0.3333, 0.2357], ["H", 0.1667, 0.6667, 0.2593], ["H", 0.3333, 0.0, 0.2593], ["H", 0.1667, 0.1667, 0.2593], ["H", 0.3333, 0.5, 0.2593], ["H", 0.5, 0.8333, 0.2593], ["H", 0.5, 0.3333, 0.2593], ["H", 0.6667, 0.6667, 0.2593], ["H", 0.8333, 0.0, 0.2593], ["H", 0.6667, 0.1667, 0.2593], ["H", 0.8333, 0.5, 0.2593], ["H", 0.0, 0.8333, 0.2593], ["H", 0.0, 0.3333, 0.2593], ["O", 0.3462, 0.6836, 0.9628], ["O", 0.9927, 0.5207, 0.8338], ["O", 0.3035, 0.0834, 0.7305], ["Y", 0.0515, 0.7177, 0.8624], ["O", 0.0003, 0.269, 0.7412], ["O", 0.8178, 0.3443, 0.7745], ["O", 0.6682, 0.3332, 0.9623], ["Y", 0.8068, 0.3854, 0.7273], ["O", 0.1584, 0.1237, 0.7853], ["O", 0.6059, 0.9247, 0.9086], ["O", 0.0042, 0.5245, 0.8979], ["O", 0.1076, 0.062, 0.9046], ["Y", 0.803, 0.5016, 0.805], ["O", 0.431, 0.316, 0.8817], ["O", 0.1727, 0.8369, 0.9636], ["O", 0.8004, 0.2609, 0.6904], ["O", 0.8465, 0.6786, 0.6409], ["O", 0.3307, 0.6772, 0.6421], ["O", 0.4983, 0.4979, 0.639], ["Y", 0.359, 0.3613, 0.7926], ["O", 0.0041, 0.0121, 0.9642], ["Y", 0.4444, 0.8391, 0.866], ["Y", 0.3481, 0.878, 0.933], ["O", 0.8114, 0.1586, 0.639], ["O", 0.4787, 0.3154, 0.6928], ["Y", 0.3597, 0.7361, 0.7985], ["Ga", 0.0052, 0.8451, 0.6571], ["O", 0.1039, 0.9456, 0.8401], ["O", 0.6698, 0.0821, 0.857], ["Ga", 0.9755, 0.3197, 0.7781], ["Y", 0.0825, 0.1108, 0.7377], ["O", 0.2954, 0.6094, 0.8417], ["Y", 0.84, 0.3345, 0.8698], ["O", 0.5263, 0.4964, 0.8269], ["Y", 0.51, 0.8055, 0.6728], ["O", 0.8515, 0.6845, 0.9628], ["Y", 0.6654, 0.5227, 0.6711], ["O", 0.1891, 0.8528, 0.8986], ["Y", 0.849, 0.5206, 0.9324], ["O", 0.5511, 0.6347, 0.6952], ["O", 0.8962, 0.8835, 0.7318], ["Y", 0.0314, 0.8725, 0.933], ["Y", 0.6729, 0.6832, 0.7382], ["O", 0.5133, 0.0087, 0.9653], ["Y", 0.2602, 0.9886, 0.8026], ["O", 0.1455, 0.168, 0.6907], ["Y", 0.3218, 0.3817, 0.6719], ["O", 0.3821, 0.19, 0.8258], ["O", 0.3294, 0.182, 0.6397], ["Y", 0.3957, 0.9383, 0.7368], ["O", 0.3496, 0.6928, 0.905], ["O", 0.8505, 0.1765, 0.9633], ["O", 0.6869, 0.3315, 0.8366], ["Ga", 0.4267, 0.2891, 0.7323], ["O", 0.1533, 0.3226, 0.6379], ["O", 0.4459, 0.0889, 0.911], ["O", 0.001, 0.506, 0.9631], ["Y", 0.1392, 0.6379, 0.6747], ["Y", 0.9991, 0.7469, 0.7378], ["Ga", 0.7654, 0.7213, 0.8742], ["O", 0.0932, 0.8345, 0.6916], ["O", 0.3351, 0.7398, 0.7102], ["Y", 0.2724, 0.0684, 0.8763], ["O", 0.0012, 0.4969, 0.6409], ["O", 0.1973, 0.8111, 0.7668], ["O", 0.8238, 0.9103, 0.861], ["O", 0.9363, 0.2533, 0.8172], ["Y", 0.6794, 0.1442, 0.9325], ["O", 0.0286, 0.5586, 0.7232], ["Y", 0.016, 0.084, 0.825], ["O", 0.547, 0.3688, 0.7635], ["Y", 0.9863, 0.2371, 0.6726], ["O", 0.3285, 0.168, 0.9631], ["O", 0.5111, 0.0392, 0.6937], ["O", 0.9947, 0.9944, 0.6402], ["Y", 0.0429, 0.1863, 0.9319], ["Ga", 0.1223, 0.4485, 0.8275], ["Y", 0.3132, 0.0638, 0.6784], ["O", 0.4836, 0.9781, 0.7812], ["O", 0.5817, 0.642, 0.8885], ["Ga", 0.7577, 0.0104, 0.8818], ["O", 0.8756, 0.1832, 0.9008], ["Ga", 0.6549, 0.1665, 0.6624], ["O", 0.2006, 0.3244, 0.8343], ["Y", 0.357, 0.4768, 0.8706], ["O", 0.1667, 0.8403, 0.6396], ["O", 0.8856, 0.7067, 0.9008], ["Y", 0.4801, 0.2999, 0.9306], ["Y", 0.6832, 0.0706, 0.8092], ["O", 0.1674, 0.485, 0.7855], ["O", 0.169, 0.45, 0.6889], ["O", 0.5068, 0.6664, 0.7733], ["Y", 0.1677, 0.5237, 0.9301], ["O", 0.6605, 0.328, 0.6415], ["O", 0.7048, 0.338, 0.9056], ["Y", 0.2175, 0.5148, 0.7341], ["O", 0.2064, 0.377, 0.9055], ["O", 0.818, 0.9745, 0.7981], ["Ga", 0.528, 0.3408, 0.8463], ["O", 0.2998, 0.3584, 0.7412], ["O", 0.5531, 0.834, 0.8256], ["Y", 0.5395, 0.703, 0.9334], ["O", 0.8094, 0.6681, 0.7754], ["O", 0.7778, 0.5702, 0.714], ["O", 0.6802, 0.8467, 0.9646], ["O", 0.2958, 0.8601, 0.8367], ["O", 0.5053, 0.0071, 0.6398], ["O", 0.8232, 0.6643, 0.8406], ["Y", 0.6893, 0.7441, 0.8101], ["O", 0.1676, 0.3569, 0.964], ["O", 0.5085, 0.5035, 0.9602], ["O", 0.663, 0.8315, 0.6401]]}, "structure_after_r2scan": {"lattice_angstrom": [[9.228, 5.328, 0.0], [-9.228, 5.328, 0.0], [0.0, 0.0, 45.408]], "sites_fractional": [["Si", 0.9969, 0.4966, 0.605], ["Si", 0.1678, 0.8337, 0.6031], ["Si", 0.9974, 0.9991, 0.6037], ["Si", 0.1611, 0.3293, 0.6023], ["Si", 0.3306, 0.6659, 0.6051], ["Si", 0.3307, 0.1684, 0.604], ["Si", 0.4977, 0.4984, 0.6031], ["Si", 0.6653, 0.8322, 0.6048], ["Si", 0.4989, 0.9987, 0.6033], ["Si", 0.6627, 0.3301, 0.6044], ["Si", 0.8326, 0.6659, 0.6033], ["Si", 0.8275, 0.163, 0.6027], ["C", 0.1646, 0.6651, 0.5907], ["C", 0.3327, 0.001, 0.5903], ["C", 0.1636, 0.1641, 0.5893], ["C", 0.3305, 0.4994, 0.5904], ["C", 0.4976, 0.831, 0.5904], ["C", 0.4986, 0.3324, 0.5898], ["C", 0.666, 0.666, 0.5903], ["C", 0.8313, 0.9981, 0.59], ["C", 0.6634, 0.1659, 0.5894], ["C", 0.8305, 0.4979, 0.591], ["C", 0.9993, 0.8324, 0.5901], ["C", 0.9955, 0.3312, 0.5896], ["Si", 0.1665, 0.6661, 0.5486], ["Si", 0.3334, 0.0003, 0.5483], ["Si", 0.1659, 0.1658, 0.548], ["Si", 0.3329, 0.5003, 0.5484], ["Si", 0.4994, 0.8326, 0.5485], ["Si", 0.4999, 0.333, 0.5482], ["Si", 0.6667, 0.6666, 0.5484], ["Si", 0.833, 0.9996, 0.5483], ["Si", 0.6659, 0.1667, 0.548], ["Si", 0.8326, 0.4993, 0.5486], ["Si", 0.9998, 0.8332, 0.5481], ["Si", 0.999, 0.333, 0.5482], ["C", 0.1667, 0.5, 0.5343], ["C", 0.3333, 0.8333, 0.5343], ["C", 0.1667, 1.0, 0.5343], ["C", 0.3333, 0.3333, 0.5343], ["C", 0.5, 0.6667, 0.5343], ["C", 0.5, 0.1667, 0.5343], ["C", 0.6667, 0.5, 0.5343], ["C", 0.8333, 0.8333, 0.5343], ["C", 0.6667, 1.0, 0.5343], ["C", 0.8333, 0.3333, 0.5343], ["C", 0.0, 0.6667, 0.5343], ["C", 0.0, 0.1667, 0.5343], ["Si", 0.1667, 0.5, 0.4926], ["Si", 0.3333, 0.8333, 0.4926], ["Si", 0.1667, 1.0, 0.4926], ["Si", 0.3333, 0.3333, 0.4926], ["Si", 0.5, 0.6667, 0.4926], ["Si", 0.5, 0.1667, 0.4926], ["Si", 0.6667, 0.5, 0.4926], ["Si", 0.8333, 0.8333, 0.4926], ["Si", 0.6667, 1.0, 0.4926], ["Si", 0.8333, 0.3333, 0.4926], ["Si", 0.0, 0.6667, 0.4926], ["Si", 0.0, 0.1667, 0.4926], ["C", 0.1667, 0.6667, 0.4787], ["C", 0.3333, 0.0, 0.4787], ["C", 0.1667, 0.1667, 0.4787], ["C", 0.3333, 0.5, 0.4787], ["C", 0.5, 0.8333, 0.4787], ["C", 0.5, 0.3333, 0.4787], ["C", 0.6667, 0.6667, 0.4787], ["C", 0.8333, 0.0, 0.4787], ["C", 0.6667, 0.1667, 0.4787], ["C", 0.8333, 0.5, 0.4787], ["C", 0.0, 0.8333, 0.4787], ["C", 0.0, 0.3333, 0.4787], ["Si", 0.1667, 0.6667, 0.4371], ["Si", 0.3333, 0.0, 0.4371], ["Si", 0.1667, 0.1667, 0.4371], ["Si", 0.3333, 0.5, 0.4371], ["Si", 0.5, 0.8333, 0.4371], ["Si", 0.5, 0.3333, 0.4371], ["Si", 0.6667, 0.6667, 0.4371], ["Si", 0.8333, 0.0, 0.4371], ["Si", 0.6667, 0.1667, 0.4371], ["Si", 0.8333, 0.5, 0.4371], ["Si", 0.0, 0.8333, 0.4371], ["Si", 0.0, 0.3333, 0.4371], ["C", 1.0, 0.5, 0.4234], ["C", 0.1667, 0.8333, 0.4234], ["C", 0.0, 0.0, 0.4234], ["C", 0.1667, 0.3333, 0.4234], ["C", 0.3333, 0.6667, 0.4234], ["C", 0.3333, 0.1667, 0.4234], ["C", 0.5, 0.5, 0.4234], ["C", 0.6667, 0.8333, 0.4234], ["C", 0.5, 1.0, 0.4234], ["C", 0.6667, 0.3333, 0.4234], ["C", 0.8333, 0.6667, 0.4234], ["C", 0.8333, 0.1667, 0.4234], ["Si", 1.0, 0.5, 0.3817], ["Si", 0.1667, 0.8333, 0.3817], ["Si", 0.0, 0.0, 0.3817], ["Si", 0.1667, 0.3333, 0.3817], ["Si", 0.3333, 0.6667, 0.3817], ["Si", 0.3333, 0.1667, 0.3817], ["Si", 0.5, 0.5, 0.3817], ["Si", 0.6667, 0.8333, 0.3817], ["Si", 0.5, 1.0, 0.3817], ["Si", 0.6667, 0.3333, 0.3817], ["Si", 0.8333, 0.6667, 0.3817], ["Si", 0.8333, 0.1667, 0.3817], ["C", 0.1667, 0.6667, 0.3678], ["C", 0.3333, 0.0, 0.3678], ["C", 0.1667, 0.1667, 0.3678], ["C", 0.3333, 0.5, 0.3678], ["C", 0.5, 0.8333, 0.3678], ["C", 0.5, 0.3333, 0.3678], ["C", 0.6667, 0.6667, 0.3678], ["C", 0.8333, 0.0, 0.3678], ["C", 0.6667, 0.1667, 0.3678], ["C", 0.8333, 0.5, 0.3678], ["C", 0.0, 0.8333, 0.3678], ["C", 0.0, 0.3333, 0.3678], ["H", 0.1667, 0.6667, 0.3443], ["H", 0.3333, 0.0, 0.3443], ["H", 0.1667, 0.1667, 0.3443], ["H", 0.3333, 0.5, 0.3443], ["H", 0.5, 0.8333, 0.3443], ["H", 0.5, 0.3333, 0.3443], ["H", 0.6667, 0.6667, 0.3443], ["H", 0.8333, 0.0, 0.3443], ["H", 0.6667, 0.1667, 0.3443], ["H", 0.8333, 0.5, 0.3443], ["H", 0.0, 0.8333, 0.3443], ["H", 0.0, 0.3333, 0.3443], ["Si", 0.001, 0.5012, 0.9998], ["Si", 0.17, 0.8348, 0.0003], ["Si", 0.0015, 0.0033, 0.0005], ["Si", 0.1684, 0.3385, 0.9998], ["Si", 0.3379, 0.6704, 0.9998], ["Si", 0.3317, 0.167, 0.9992], ["Si", 0.5032, 0.5008, 0.9978], ["Si", 0.6714, 0.8377, 0.9999], ["Si", 0.5038, 0.0024, 0.0014], ["Si", 0.6669, 0.3332, 0.9995], ["Si", 0.837, 0.6714, 0.999], ["Si", 0.8387, 0.1694, 0.9997], ["C", 0.1691, 0.6676, 0.0133], ["C", 0.3352, 0.002, 0.0137], ["C", 0.1679, 0.1704, 0.0135], ["C", 0.3379, 0.5032, 0.0128], ["C", 0.5028, 0.8351, 0.0141], ["C", 0.5008, 0.3342, 0.0127], ["C", 0.6687, 0.6677, 0.0127], ["C", 0.836, 0.0028, 0.0142], ["C", 0.6709, 0.1697, 0.0136], ["C", 0.8339, 0.5019, 0.0128], ["C", 0.0033, 0.8361, 0.0135], ["C", 0.0019, 0.3365, 0.014], ["Si", 0.1671, 0.6665, 0.0552], ["Si", 0.3333, 0.0003, 0.0553], ["Si", 0.1668, 0.1674, 0.0552], ["Si", 0.3345, 0.5006, 0.0549], ["Si", 0.5003, 0.8331, 0.0555], ["Si", 0.5, 0.3336, 0.0548], ["Si", 0.6667, 0.6663, 0.0548], ["Si", 0.8337, 0.0005, 0.0554], ["Si", 0.6677, 0.1674, 0.0553], ["Si", 0.8331, 0.5001, 0.0549], ["Si", 0.0004, 0.8337, 0.0552], ["Si", 0.0, 0.3337, 0.0554], ["C", 0.1667, 0.5, 0.0692], ["C", 0.3333, 0.8333, 0.0692], ["C", 0.1667, 1.0, 0.0692], ["C", 0.3333, 0.3333, 0.0692], ["C", 0.5, 0.6667, 0.0692], ["C", 0.5, 0.1667, 0.0692], ["C", 0.6667, 0.5, 0.0692], ["C", 0.8333, 0.8333, 0.0692], ["C", 0.6667, 1.0, 0.0692], ["C", 0.8333, 0.3333, 0.0692], ["C", 0.0, 0.6667, 0.0692], ["C", 0.0, 0.1667, 0.0692], ["Si", 0.1667, 0.5, 0.1109], ["Si", 0.3333, 0.8333, 0.1109], ["Si", 0.1667, 1.0, 0.1109], ["Si", 0.3333, 0.3333, 0.1109], ["Si", 0.5, 0.6667, 0.1109], ["Si", 0.5, 0.1667, 0.1109], ["Si", 0.6667, 0.5, 0.1109], ["Si", 0.8333, 0.8333, 0.1109], ["Si", 0.6667, 1.0, 0.1109], ["Si", 0.8333, 0.3333, 0.1109], ["Si", 0.0, 0.6667, 0.1109], ["Si", 0.0, 0.1667, 0.1109], ["C", 0.1667, 0.6667, 0.1248], ["C", 0.3333, 0.0, 0.1248], ["C", 0.1667, 0.1667, 0.1248], ["C", 0.3333, 0.5, 0.1248], ["C", 0.5, 0.8333, 0.1248], ["C", 0.5, 0.3333, 0.1248], ["C", 0.6667, 0.6667, 0.1248], ["C", 0.8333, 0.0, 0.1248], ["C", 0.6667, 0.1667, 0.1248], ["C", 0.8333, 0.5, 0.1248], ["C", 0.0, 0.8333, 0.1248], ["C", 0.0, 0.3333, 0.1248], ["Si", 0.1667, 0.6667, 0.1664], ["Si", 0.3333, 0.0, 0.1664], ["Si", 0.1667, 0.1667, 0.1664], ["Si", 0.3333, 0.5, 0.1664], ["Si", 0.5, 0.8333, 0.1664], ["Si", 0.5, 0.3333, 0.1664], ["Si", 0.6667, 0.6667, 0.1664], ["Si", 0.8333, 0.0, 0.1664], ["Si", 0.6667, 0.1667, 0.1664], ["Si", 0.8333, 0.5, 0.1664], ["Si", 0.0, 0.8333, 0.1664], ["Si", 0.0, 0.3333, 0.1664], ["C", 1.0, 0.5, 0.1801], ["C", 0.1667, 0.8333, 0.1801], ["C", 0.0, 0.0, 0.1801], ["C", 0.1667, 0.3333, 0.1801], ["C", 0.3333, 0.6667, 0.1801], ["C", 0.3333, 0.1667, 0.1801], ["C", 0.5, 0.5, 0.1801], ["C", 0.6667, 0.8333, 0.1801], ["C", 0.5, 1.0, 0.1801], ["C", 0.6667, 0.3333, 0.1801], ["C", 0.8333, 0.6667, 0.1801], ["C", 0.8333, 0.1667, 0.1801], ["Si", 1.0, 0.5, 0.2218], ["Si", 0.1667, 0.8333, 0.2218], ["Si", 0.0, 0.0, 0.2218], ["Si", 0.1667, 0.3333, 0.2218], ["Si", 0.3333, 0.6667, 0.2218], ["Si", 0.3333, 0.1667, 0.2218], ["Si", 0.5, 0.5, 0.2218], ["Si", 0.6667, 0.8333, 0.2218], ["Si", 0.5, 1.0, 0.2218], ["Si", 0.6667, 0.3333, 0.2218], ["Si", 0.8333, 0.6667, 0.2218], ["Si", 0.8333, 0.1667, 0.2218], ["C", 0.1667, 0.6667, 0.2357], ["C", 0.3333, 0.0, 0.2357], ["C", 0.1667, 0.1667, 0.2357], ["C", 0.3333, 0.5, 0.2357], ["C", 0.5, 0.8333, 0.2357], ["C", 0.5, 0.3333, 0.2357], ["C", 0.6667, 0.6667, 0.2357], ["C", 0.8333, 0.0, 0.2357], ["C", 0.6667, 0.1667, 0.2357], ["C", 0.8333, 0.5, 0.2357], ["C", 0.0, 0.8333, 0.2357], ["C", 0.0, 0.3333, 0.2357], ["H", 0.1667, 0.6667, 0.2593], ["H", 0.3333, 0.0, 0.2593], ["H", 0.1667, 0.1667, 0.2593], ["H", 0.3333, 0.5, 0.2593], ["H", 0.5, 0.8333, 0.2593], ["H", 0.5, 0.3333, 0.2593], ["H", 0.6667, 0.6667, 0.2593], ["H", 0.8333, 0.0, 0.2593], ["H", 0.6667, 0.1667, 0.2593], ["H", 0.8333, 0.5, 0.2593], ["H", 0.0, 0.8333, 0.2593], ["H", 0.0, 0.3333, 0.2593], ["O", 0.3444, 0.6779, 0.9628], ["O", 0.9859, 0.5078, 0.8342], ["O", 0.2968, 0.0737, 0.7311], ["Y", 0.0468, 0.708, 0.8626], ["O", 0.9931, 0.2549, 0.7416], ["O", 0.8139, 0.3356, 0.7742], ["O", 0.6646, 0.3284, 0.9624], ["Y", 0.802, 0.3715, 0.7269], ["O", 0.1489, 0.1107, 0.7858], ["O", 0.5935, 0.9159, 0.909], ["O", 0.9979, 0.5132, 0.8982], ["O", 0.1063, 0.0543, 0.9052], ["Y", 0.7958, 0.4885, 0.8051], ["O", 0.4253, 0.3075, 0.8818], ["O", 0.1746, 0.8328, 0.9636], ["O", 0.7953, 0.2449, 0.6907], ["O", 0.8425, 0.6729, 0.641], ["O", 0.3274, 0.671, 0.6422], ["O", 0.497, 0.4946, 0.6391], ["Y", 0.3488, 0.3474, 0.7932], ["O", 0.0015, 0.0054, 0.9643], ["Y", 0.4335, 0.8259, 0.8658], ["Y", 0.3496, 0.8712, 0.9331], ["O", 0.8111, 0.1556, 0.6388], ["O", 0.474, 0.3088, 0.6934], ["Y", 0.3534, 0.7241, 0.7983], ["Ga", 0.0016, 0.8377, 0.6568], ["O", 0.0999, 0.9346, 0.8407], ["O", 0.6588, 0.0695, 0.8571], ["Ga", 0.968, 0.3059, 0.7783], ["Y", 0.0768, 0.0989, 0.738], ["O", 0.2881, 0.5973, 0.8416], ["Y", 0.8324, 0.325, 0.8704], ["O", 0.5175, 0.4854, 0.827], ["Y", 0.5062, 0.8003, 0.6723], ["O", 0.8501, 0.6805, 0.9627], ["Y", 0.6622, 0.5155, 0.6709], ["O", 0.1913, 0.8425, 0.898], ["Y", 0.8457, 0.5144, 0.9328], ["O", 0.5491, 0.6279, 0.695], ["O", 0.8891, 0.8712, 0.732], ["Y", 0.0328, 0.8669, 0.9338], ["Y", 0.6651, 0.6691, 0.7383], ["O", 0.5102, 0.0051, 0.9655], ["Y", 0.2528, 0.9768, 0.8025], ["O", 0.1443, 0.1585, 0.691], ["Y", 0.3194, 0.3757, 0.6713], ["O", 0.3756, 0.1795, 0.8256], ["O", 0.3283, 0.179, 0.6399], ["Y", 0.3879, 0.9267, 0.7365], ["O", 0.346, 0.6771, 0.9043], ["O", 0.8478, 0.1734, 0.9634], ["O", 0.68, 0.3227, 0.8373], ["Ga", 0.4205, 0.2794, 0.7328], ["O", 0.1508, 0.3179, 0.638], ["O", 0.4391, 0.0836, 0.9121], ["O", 0.9999, 0.5037, 0.9633], ["Y", 0.136, 0.6297, 0.6746], ["Y", 0.9903, 0.7327, 0.7377], ["Ga", 0.7626, 0.7125, 0.8747], ["O", 0.085, 0.8233, 0.6918], ["O", 0.3298, 0.728, 0.7103], ["Y", 0.2692, 0.061, 0.8769], ["O", 0.9977, 0.4943, 0.6409], ["O", 0.19, 0.7987, 0.7664], ["O", 0.8175, 0.9019, 0.8623], ["O", 0.9279, 0.239, 0.8172], ["Y", 0.6752, 0.1397, 0.9333], ["O", 0.0225, 0.546, 0.723], ["Y", 0.0083, 0.0704, 0.8258], ["O", 0.5378, 0.3557, 0.7645], ["Y", 0.9834, 0.2241, 0.6721], ["O", 0.3252, 0.1652, 0.9634], ["O", 0.5032, 0.0314, 0.694], ["O", 0.9934, 0.99, 0.6405], ["Y", 0.0373, 0.1773, 0.9324], ["Ga", 0.1152, 0.4361, 0.8277], ["Y", 0.3061, 0.058, 0.6784], ["O", 0.4793, 0.9644, 0.7806], ["O", 0.5794, 0.631, 0.8892], ["Ga", 0.746, 0.9994, 0.8824], ["O", 0.8671, 0.1723, 0.901], ["Ga", 0.6528, 0.1605, 0.6618], ["O", 0.191, 0.3114, 0.8355], ["Y", 0.3516, 0.4693, 0.8715], ["O", 0.1661, 0.8382, 0.64], ["O", 0.8868, 0.7021, 0.9008], ["Y", 0.4752, 0.2953, 0.9312], ["Y", 0.6756, 0.0549, 0.8095], ["O", 0.1601, 0.4707, 0.7856], ["O", 0.1631, 0.4385, 0.689], ["O", 0.5006, 0.6542, 0.7736], ["Y", 0.1637, 0.515, 0.9306], ["O", 0.6584, 0.3232, 0.6415], ["O", 0.6992, 0.3318, 0.9058], ["Y", 0.2102, 0.5024, 0.734], ["O", 0.1992, 0.3664, 0.9056], ["O", 0.811, 0.9601, 0.7988], ["Ga", 0.5202, 0.3306, 0.8463], ["O", 0.2925, 0.3466, 0.7421], ["O", 0.5456, 0.8201, 0.8259], ["Y", 0.5361, 0.6939, 0.9341], ["O", 0.8026, 0.6553, 0.7756], ["O", 0.7709, 0.5559, 0.7143], ["O", 0.6757, 0.8427, 0.9643], ["O", 0.2892, 0.8463, 0.8354], ["O", 0.5051, 0.002, 0.6398], ["O", 0.817, 0.6549, 0.8405], ["Y", 0.6809, 0.7293, 0.8101], ["O", 0.1637, 0.3501, 0.964], ["O", 0.5067, 0.4989, 0.9607], ["O", 0.6621, 0.8296, 0.6405]]}, "definitions": "The barrier for holes is the channel's valence edge less the insulator's, and that for electrons is the insulator's conduction edge less the channel's. By our own rule, the glass's valence edge passes over one filled level for every 20 anions, which in oxides usually puts it 0.2 to 0.7 eV under the highest, and with nitrogen can put it further. Its conduction edge passes over up to as many empty levels that are spread over fewer than ten atoms.", "run_times": ["r²SCAN and HSE06 on the channel's crystal (8 atoms): 8 s on 16 vCPUs (Intel Xeon).", "melt, quench and vibrations of the glass with PET-MAD, 6 runs (100 atoms): 1,269 to 1,953 s each on 4 vCPUs (AMD EPYC).", "r²SCAN relaxation of the glass in the DFT code, 6 runs (100 atoms): 99 to 642 s each on 16 vCPUs (AMD EPYC, Intel Xeon).", "levels of the glass in the DFT code, once with HSE06 and twice with dielectric-dependent PBE0, 6 runs (100 atoms): 203 to 307 s each on 16 vCPUs (AMD EPYC).", "melt and quench of the insulator on the channel with PET-MAD, 10 runs (280 atoms): 1,130 to 2,402 s each on 16 vCPUs (AMD EPYC).", "r²SCAN relaxation of the stack in the DFT code, 10 runs (376 atoms): 203 to 528 s each on 16 vCPUs (AMD EPYC, Intel Xeon)."]}